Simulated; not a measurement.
{"formula": "LiWF6", "space_group": "P-1", "property": "relaxed structure and formation energy", "method": {"name": "r²SCAN+U (U = 3 eV on W)", "program": "dft", "known_error": "On oxides and halides with a U in our tests, it missed measured formation enthalpies by 0.03 eV per atom and volumes by 1% on average. Its competing phases and elements may have used any of our builds. Put on one zero, their energies agreed within 0.13 meV per atom in nine of ten, but about one magnetic run in fifty ended in another state."}, "notes": ["The values with spin–orbit coupling rest on a further run, with no atom moved and the spins started along c. All the others leave it out.", "The hull is built from a list of measured and predicted phases of these elements, in the same method. Most of those were relaxed by a learned potential and then loosely by DFT, which in a few left the potential's cell as it was.", "The energies of the metals with a U, and of O₂, F₂ and Cl₂, each have a shift that is fitted to measured formation enthalpies.", "In our tests on fluorides of Cr and Co, the method favoured the metal's higher valence by about 0.2 eV per metal atom, which bears on the energy above the hull.", "A label such as F1 counts that element's sites, in the structure's order.", "The formation energy is relative to bcc Li, W's fitted energy and F₂'s fitted energy.", "The formation energy isn't corrected for spin–orbit coupling.", "The gap in r²SCAN+U may be too narrow, but a U on Mo or W can also open a gap in a crystal that is really a metal.", "The magnetic orders were compared without spin–orbit coupling, which is strong on W, and can change which is lowest.", "r²SCAN+U can choose the wrong magnetic order, or give one to a crystal that really has none.", "A U can give moments to a compound with one d electron that really has none, as it does the metal SrVO₃, and VO₂, whose ions really pair."], "caution": "Some of these results are doubtful; see the notes after them.", "values": {"formation_energy_eV_per_atom": -2.921, "energy_above_hull_meV_per_atom": 0, "band_gap_eV": 1.99, "gap_is_direct": false, "least_direct_gap_eV": 2.09, "density_g_per_cm3": 4.92, "volume_Å3_per_atom": 12.86, "magnetic_order": "ferromagnetic", "kind_of_order_is_decided_in_this_method": false, "net_moment_μB_per_formula_unit": 1.0, "band_gap_with_spin_orbit_eV": 1.9, "dimensions_of_bonding": 3, "is_polar": false, "nearest_neighbours_Å": {"W–F": 1.89, "Li–F": 2.0}, "neighbours": {"Li": "6 F (4 at 2.00 and 2 at 2.02 Å) [LiF₆ octahedron]", "W": "6 F (2 at 1.89, 2 at 1.90 and 2 at 1.91 Å) [WF₆ octahedron, angles 87 to 93°]", "F1": "1 W at 1.91 Å and 1 Li at 2.00 Å", "F2": "1 W at 1.90 Å and 1 Li at 2.00 Å", "F3": "1 W at 1.89 Å and 1 Li at 2.02 Å"}, "shortest_distances_of_other_pairs_Å": {"Li–W": 3.69}, "lowest_mixture_of_other_formulas": [{"formula": "Li2WF6", "space_group": "P4_2/mnm", "share_of_atoms": 0.562, "formation_energy_eV_per_atom": -2.96, "structure_is_by_analogy": true}, {"formula": "WF6", "space_group": "Pnma", "share_of_atoms": 0.438, "formation_energy_eV_per_atom": -2.807, "structure_is_from": "the Materials Project"}], "energy_above_that_mixture_meV_per_atom": -28}, "measured": ["Measured on LiWF6 (R-3): formation enthalpy -2219 kJ/mol (single crystal).", "Measured on LiWF6 (R-3): formation enthalpy -2.875 eV/atom (single crystal)."], "structure": {"cell": {"a": 5.081, "b": 5.014, "c": 5.333, "alpha": 64.19, "beta": 63.65, "gamma": 61.81}, "sites": [["Li", "1a", 0, 0, 0], ["W", "1h", 0.5, 0.5, 0.5], ["F", "2i", 0.1359, 0.7393, 0.7392], ["F", "2i", 0.2573, 0.6359, 0.2506], ["F", "2i", 0.3676, 0.1493, 0.7439]], "relaxed_in": "r²SCAN+U (U = 3 eV on W)", "before_relaxation": {"source": "a calculated one from the Alexandria database", "space_group": "P-1", "cell": {"a": 5.238, "b": 5.271, "c": 5.553, "alpha": 63.03, "beta": 61.95, "gamma": 60.67}, "sites": [["Li", "1a", 0, 0, 0], ["W", "1h", 0.5, 0.5, 0.5], ["F", "2i", 0.1493, 0.746, 0.7461], ["F", "2i", 0.2617, 0.6453, 0.2539], ["F", "2i", 0.3634, 0.1578, 0.7384]]}}, "notes_on_the_results": {"notes": ["DFT reaches this structure both by itself and after a learned potential has taken the relaxation's first steps. No distortion of lower symmetry was looked for, except any that an order of spins or orbitals brings, so the crystal may be unstable against one.", "The lowest orders that were compared lie within 1 meV per magnetic atom of each other, so in this method the crystal would order only below about 10 K, if at all, unless other pairs of spins couple more strongly.", "Through its 6 F, Li shares corners with 6 W. Through its 6 F, W shares corners with 6 Li.", "Another structure of this formula, one from the Materials Project in space group P2_1/c, lies 49 meV per atom above the crystal.", "The magnetic order is undecided, since the lowest states are too close to rank with confidence.", "The gap depends on the order: in r²SCAN+U and on the same k-points, another state, with opposed spins and no net moment, has a gap that is 0.08 eV wider.", "Occupations of the d shells' natural orbitals, out of 1 for each spin, with U = 3 eV on W: W, majority 0.97, 0.32, 0.31, 0.24 × 2 and minority 0.30 × 2, 0.23 × 2, 0.18.", "The electrons with a U may settle in several states, and this is the lowest that a search found in this cell.", "The band gap is indirect, from the zone-boundary point k = (0, 0, 0.5) to the zone-boundary point k = (0, 0.5, 0). Both edges of the gap belong to the majority spin. The least direct gap within one spin lies at the zone-boundary point k = (0, 0, 0.5). Here k is in the reciprocal axes of the conventional cell."]}, "run_times": {"relaxation_and_ground_state": ["The learned potential PET-MAD, first guess at the structure, which DFT may not use (8 atoms): 22 s on 4 vCPUs (Intel Xeon).", "r²SCAN+U single point, 16 runs: from 8 s (8 atoms, 90 k-points, light settings) to 28 s (8 atoms, 100 k-points, spin-polarised) on 4 vCPUs (Intel Xeon), summing to 4.4 min.", "r²SCAN+U single point, 11 runs (spin-polarised): from 5 s (16 atoms, 48 k-points, light settings) to 36 s (16 atoms, 192 k-points) on 16 vCPUs, summing to 3.1 min.", "r²SCAN+U search for the lowest filling of the orbitals, 3 runs (8 atoms, 3×3×3 k-mesh, spin-polarised, light settings): 13 s to 2.4 min each on 4 vCPUs (Intel Xeon), summing to 3.6 min.", "r²SCAN+U relaxation, 2 runs (8 atoms, spin-polarised): 8 s (60 k-points, 9 steps) and 70 s (100 k-points, 13 steps) on 16 vCPUs.", "r²SCAN+U single point with band energies, 2 runs (8 atoms, 384 k-points, spin-polarised): 14 s (bands at 30 k-points) and 20 s (bands at 260 k-points) on 16 vCPUs (Intel Xeon).", "r²SCAN+U single point with band energies (8 atoms, 60 k-points, bands at 16 k-points, spin-polarised): 12 s on 4 vCPUs (Intel Xeon).", "r²SCAN+U+SOC single point with band energies (8 atoms, 60 k-points, bands at 16 k-points): 14 s on 16 vCPUs (Intel Xeon).", "Together these used 2.0 vCPU-hours."]}}